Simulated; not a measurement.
{"formula": "Bi3O4Cl", "space_group": "C2/c", "property": "relaxed structure and ground state", "method": {"name": "PBE+D3", "program": "dft", "in_general": "The crystal is relaxed with density functional theory in a plane-wave PAW code, using PBE+D3, with spin. That is PBE, a GGA functional, with the D3(BJ) correction for dispersion forces. DFT starts from a learned potential's guess (PET-MAD or PET-OMat) where that lies near the starting structure, and from the starting structure too where the guess goes far. A few collinear magnetic orders are tried wherever a moment survives, and the relaxation keeps the starting symmetry unless such an order lowers it. All this is at 0 K, for perfectly ordered crystals, without zero-point energy, spin–orbit coupling or a Hubbard U.", "caveats": ["Spin–orbit coupling, which is left out, may narrow this gap. In our tests on 266 insulators with bismuth, pooled over methods from PBE and r²SCAN to hybrids and G₀W₀, it took 0.45 eV off the gap in the median, and up to 1.7."]}, "structure": {"cell": {"a": 19.224, "b": 5.696, "c": 5.709, "beta": 107.02}, "sites": [["Bi", "4e", 0, 0.7141, 0.25], ["Bi", "8f", 0.1467, 0.2112, 0.4363], ["O", "8f", 0.0687, 0.4421, 0.5015], ["O", "8f", 0.0908, 0.036, 0.1033], ["Cl", "4c", 0.25, 0.25, 0]], "relaxed_in": "PBE+D3", "starting_structure": "a measured one from the Crystallography Open Database", "before_relaxation": {"space_group": "C2/c", "cell": {"a": 19.281, "b": 5.648, "c": 5.695, "beta": 105.65}, "sites": [["Bi", "4e", 0, 0.7075, 0.25], ["Bi", "8f", 0.1466, 0.2078, 0.4332], ["O", "8f", 0.0651, 0.4337, 0.4794], ["O", "8f", 0.0931, 0.0381, 0.1074], ["Cl", "4c", 0.25, 0.25, 0]]}}, "values": {"volume_Å3_per_atom": 18.68, "density_g_per_cm3": 8.07, "formation_energy_eV_per_atom": -1.307, "band_gap_eV": 2.29, "least_direct_gap_eV": 2.39, "magnetic_order": "none"}, "measured": ["Measured at an unlisted temperature: a = 19.281 Å, b = 5.648 Å, c = 5.695 Å and β = 105.65° (Zeitschrift für Kristallographie - New Crystal Structures 213, 695, 1998; COD 8101670). The relaxed volume is 0.1% larger. In the measured cell, the relaxed fractional coordinates put every atom within 0.14 Å of its measured place."], "notes_on_the_results": {"notes": ["Relaxed Bi₃O₄Cl: space group C2/c, 16 atoms in the primitive cell, 18.68 Å³ per atom, 8.07 g/cm³", "Neighbours: Bi1 has 8 O at 2.26 to 2.82 Å. Bi2 has 3 O (1 at 2.11, 1 at 2.14 and 1 at 2.16 Å) and 4 Cl (1 at 3.25, 1 at 3.26 and 2 at 3.62 Å) [distorted BiO₃ trigonal pyramid; 1 more O at 3.18 Å]. O1 has 3 Bi (1 at 2.11, 1 at 2.26 and 1 at 2.38 Å). O2 has 4 Bi (2 at 2.14 to 2.16 and 2 at 2.66 to 2.82 Å, the nearest two 121° apart). Cl has 8 Bi (2 at 3.25, 2 at 3.26 and 4 at 3.62 Å). The shortest Bi–Bi distance is 3.73 Å.", "Formation energy: −1.307 eV per atom, from rhombohedral Bi (space group R-3m), O₂ molecules and Cl₂ molecules.", "Magnetism: no moments survive from a start with parallel spins.", "Band gap (PBE+D3): 2.29 eV, indirect, from the zone-boundary point k = (0.5, 0.5, 0) to the zone-boundary point k = (1, 0, 0). The least direct gap is 2.39 eV, at the zone-boundary point k = (1, 0, 0). Spin–orbit coupling, which is left out, may narrow this gap. In our tests on 266 insulators with bismuth, pooled over methods from PBE and r²SCAN to hybrids and G₀W₀, it took 0.45 eV off the gap in the median, and up to 1.7. Here k is in the reciprocal axes of the conventional cell."]}, "run_times": {"this_calculation": ["PBE+D3 single point (16 atoms, 36 k-points, spin-polarised): 11 s on 4 vCPUs (AMD EPYC).", "PBE+D3 relaxation (16 atoms, 36 k-points, 9 steps): 16 s on 4 vCPUs (AMD EPYC).", "PBE+D3 relaxation (16 atoms, 128 k-points, 2 steps): 13 s on 16 vCPUs (AMD EPYC).", "PBE+D3 single point with band energies (16 atoms, 32 k-points, bands at 85 k-points): 12 s on 16 vCPUs (AMD EPYC).", "PBE+D3 single point with band energies (16 atoms, 32 k-points, bands at 27 k-points): 7 s on 4 vCPUs (AMD EPYC).", "s-dftd3, D3 dispersion energies at several volumes (16 atoms): 2 s on 4 vCPUs (AMD EPYC).", "Together these used 9.1 vCPU-minutes."]}}